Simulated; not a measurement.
{"formula": "Cs2CoPu3O12", "space_group": "R-3m", "property": "relaxed structure and formation energy", "method": {"name": "r²SCAN", "program": "dft", "known_error": "On compounds of Pa to Cm in our tests, with or without rVV10, it missed over 50 measured formation enthalpies by 0.07 to 0.08 eV per atom and 147 volumes by 2.2% on average."}, "notes": ["A learned potential took the relaxation's first steps, and DFT finished it. No distortion of lower symmetry was looked for, except any that an order of spins or orbitals brings, so the crystal may be unstable against one.", "The values with spin–orbit coupling rest on a further run, with no atom moved and the spins started along c. All the others leave it out. With Pa to Cm we haven't tested the coupling's effect on the formation energy against measurement, and it can differ much between functionals and between programs.", "The hull is built from a list of measured and predicted phases of these elements, in the same method. Most of those were relaxed by a learned potential and then loosely by DFT, which in a few left the potential's cell as it was.", "In our tests the cohesive energies of 22 transition metals missed by 0.4 eV per atom on average, and a compound carries its elements' errors in proportion.", "In our tests the cohesive energies of Th to Cm missed by up to 1 eV per atom.", "The density takes Pu's mass number as 244.", "A label such as O1 counts that element's sites, in the structure's order.", "Our list of phases has no other structure of this formula, so none was compared.", "A partly filled 5f shell has several states in r²SCAN, and a calculation can end in one that is up to 0.1 eV per atom above the lowest, with another gap and another ranking of the magnetic orders.", "The moments on plutonium are the spins alone, without the orbital moment, which opposes the spin and is usually as large or larger. The real moments on plutonium, and their order, may be quite different, or they may vanish.", "Plutonium has no stable isotope, so this crystal is radioactive.", "Its two gaps alone don't show whether spin–orbit coupling has inverted the bands.", "Without a U, r²SCAN can turn an insulating oxide or halide with moments into a metal.", "r²SCAN can give a metal moments that are too large, or that the real one lacks, and can choose the wrong order."], "caution": "Some of these results are doubtful; see the notes after them.", "structure": {"cell": {"a": 7.808, "c": 17.331}, "sites": [["Cs", "6c", 0, 0, 0.3745], ["Co", "3a", 0, 0, 0], ["Pu", "9d", 0.5, 0, 0.5], ["O", "18h", 0.1238, 0.8762, 0.9356], ["O", "18h", 0.1291, 0.8709, 0.1942]], "relaxed_in": "r²SCAN", "before_relaxation": {"source": "a calculated one from the Alexandria database", "space_group": "R-3m", "cell": {"a": 7.822, "c": 17.303}, "sites": [["Cs", "6c", 0, 0, 0.3729], ["Co", "3a", 0, 0, 0], ["Pu", "9d", 0.5, 0, 0.5], ["O", "18h", 0.1179, 0.8821, 0.9382], ["O", "18h", 0.1276, 0.8724, 0.1967]]}}, "values": {"formation_energy_eV_per_atom": -2.314, "energy_above_hull_meV_per_atom": 81, "cohesive_energy_eV_per_atom": 5.09, "band_gap_eV": 0.0, "states_at_fermi_level_per_eV_per_atom": 0.06, "unenhanced_sommerfeld_coefficient_mJ_per_K2_per_mol_of_atoms": 0.14, "density_g_per_cm3": 6.8, "volume_Å3_per_atom": 16.95, "magnetic_order": "ferromagnetic", "kind_of_order_is_decided_in_this_method": true, "net_moment_μB_per_formula_unit": 7.0, "formation_energy_with_spin_orbit_eV_per_atom": -2.405, "band_gap_with_spin_orbit_eV": 0.11, "dimensions_of_bonding": 3, "is_polar": false, "nearest_neighbours_Å": {"Pu–O": 1.87, "Co–O": 2.01, "Cs–O": 3.24}, "neighbours": {"Cs": "9 O (3 at 3.24, 3 at 3.37 and 3 at 3.58 Å) [3 more O at 3.83 Å]", "Co": "6 O at 2.01 Å [CoO₆ octahedron]", "Pu": "6 O (2 at 1.87 and 4 at 2.10 Å, the nearest two 180° apart) [PuO₆ octahedron, uneven bonds]", "O1": "1 Pu at 1.87 Å, 1 Co at 2.01 Å and 1 Cs at 3.37 Å", "O2": "2 Pu at 2.10 Å (136° apart) and 2 Cs at 3.24 and 3.58 Å"}, "shortest_distances_of_other_pairs_Å": {"Co–Pu": 3.66, "Pu–Pu": 3.9}, "lowest_mixture_of_other_formulas": [{"formula": "CsPuO4", "space_group": "P2_1/c", "share_of_atoms": 0.556, "formation_energy_eV_per_atom": -2.418, "structure_is_by_analogy": true}, {"formula": "PuO2", "space_group": "Fm-3m", "share_of_atoms": 0.222, "formation_energy_eV_per_atom": -3.581, "structure_is_from": "the Materials Project"}, {"formula": "CsCo3O6", "space_group": "C2/m", "share_of_atoms": 0.185, "formation_energy_eV_per_atom": -1.378, "structure_is_by_analogy": true}, {"formula": "O2", "space_group": "C2/m", "share_of_atoms": 0.037, "formation_energy_eV_per_atom": -0.028, "structure_is_from": "the Materials Project"}], "energy_above_that_mixture_meV_per_atom": 81}, "notes_on_the_results": {"notes": ["The states at the Fermi level are averaged over about 0.1 eV. Its bands overlap so little that this average may be what gives it most of them, so they and the Sommerfeld coefficient are only rough.", "Through its 6 O, Co shares corners with 6 Pu. Through its 6 O, Pu shares corners with 2 Co and 4 Pu (Pu–O–Pu 136°). That count leaves out Cs.", "The formation energy is relative to bcc Cs, ferromagnetic fcc Co (lower in r²SCAN than its usual form), distorted δ-Pu (not its usual form, antiferromagnetic in r²SCAN, unlike the real metal) and O₂ molecules.", "Any gap is under 0.05 eV, as the valence and conduction bands touch or nearly do. They are at most 0.01 eV apart. r²SCAN puts the filled 5f levels of plutonium too high and the empty ones too low, which can close a gap, and then makes its magnetic order unreliable.", "Spin–orbit coupling's changes are from two runs, with it and without it. The run without it is a repeat from larger moments, since a first one ended in another state. The run without it has the ground state's energy to within 3 meV per atom, and no repeat with it ended clearly lower, though a few starts can't rule out a lower state."]}, "run_times": {"relaxation_and_ground_state": ["The learned potential PET-OMat, first guess at the structure, which DFT may not use (18 atoms): 9 s on 4 vCPUs (Intel Xeon).", "r²SCAN single point, 6 runs (18 atoms): from 36 s (108 k-points, light settings) to 1.9 min (108 k-points, spin-polarised, light settings) on 4 vCPUs (Intel Xeon), summing to 6.6 min.", "r²SCAN single point, 13 runs (spin-polarised): from 12 s (18 atoms, 128 k-points, light settings) to 8.1 min (36 atoms, 49 k-points, light settings) on 16 vCPUs, summing to 33 min.", "r²SCAN relaxation, 3 runs: from 51 s (18 atoms, 5×5×5 k-mesh, 8 steps) to 12 min (36 atoms, 75 k-points, spin-polarised, 8 steps) on 16 vCPUs (Intel Xeon), summing to 14 min.", "r²SCAN single point with band energies, 5 runs (18 atoms, 400 k-points, spin-polarised): from 32 s (bands at 18 k-points) to 1.7 min (bands at 70 k-points) on 16 vCPUs, summing to 5.9 min.", "r²SCAN single point with density of states (18 atoms, 4×4×4 k-mesh, 8×8×8 k-mesh for the density of states, spin-polarised): 27 s on 16 vCPUs (Intel Xeon).", "r²SCAN single point with density of states (18 atoms, 4×4×4 k-mesh, 8×8×8 k-mesh for the density of states, spin-polarised): 3.2 min on 4 vCPUs (Intel Xeon).", "r²SCAN+SOC single point with density of states, 2 runs (18 atoms, 4×4×4 k-mesh, 8×8×8 k-mesh for the density of states): 5.7 to 9.6 min each on 16 vCPUs (Intel Xeon).", "r²SCAN+SOC single point with density of states (18 atoms, 4×4×4 k-mesh, 8×8×8 k-mesh for the density of states): 29 min on 4 vCPUs (Intel Xeon).", "r²SCAN+SOC single point with band energies, 2 runs (18 atoms, 4×4×4 k-mesh): 4.0 min (bands at 12 k-points) and 15 min (with a search for the band edges over many further k-points) on 16 vCPUs (Intel Xeon).", "Together these used 26 vCPU-hours."]}}